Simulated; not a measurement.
{"formula": "Nb4VS8", "space_group": "P6_3/mmc", "property": "phonon-limited electrical resistivity", "method": {"name": "Harmonic phonons and their coupling to each spin's electrons by linear response in PBEsol, without spin–orbit coupling, and then the Boltzmann equation with the spins held in the ground state's order, whose result our own script scales to the converged plasma energies", "program": "dft", "known_error": "It leaves out magnons and disorder of the spins, and in our tests it gave 0.24 to 0.79 times the measured resistivities of seven magnets that are ordered at 300 K, and Fe's current a polarisation of 21%, against 77% measured in a film (arXiv:2412.20531)."}, "notes": ["The mesh of phonons stands for a supercell 12 Å wide.", "The resistivity that is given without an axis is the inverse of the conductivity's mean over directions, any mean free path is a mean too, and each plasma energy a root mean square.", "Magnons and disorder of the spins are left out. They add to the resistivity and mix the two spins' currents, the more so the nearer the ordering temperature is, which isn't calculated here.", "A magnet's phonons are interpolated plainly, with no correction from the mesh for the Fermi surface, which can put λ a fifth or more off.", "These numbers are for spins that are held in order, which can itself make directions differ. If the real crystal orders only below 300 K, or not at all, then at 300 K its current isn't polarised, and any disordered moments may scatter more than the phonons do.", "It's in PBEsol since we don't run r²SCAN's linear response on magnets.", "The remaining notes are on the crystal's structure and ground state.", "Without a U, r²SCAN can turn an insulating sulfide or selenide with moments into a metal, as r²SCAN did GaV₄S₈ in our tests, though most such metals had no gap in HSE06 either.", "r²SCAN can give a metal moments that are too large, or that the real one lacks, and can choose the wrong order."], "caution": "Some of these results are doubtful; see the notes after them.", "values": {"resistivity_300K_microohm_cm": 78, "resistivity_by_axis_300K_microohm_cm": {"a": 64, "c": 150}, "current_weighted_mean_free_path_300K_nm": 7.3, "currents_spin_polarisation_towards_the_majority_percent": -43, "largest_size_of_that_polarisation_along_any_direction_percent": 49, "carriers_by_spin": {"majority": {"plasma_energy_eV": 1.1, "states_at_fermi_level_per_eV_per_atom": 0.23, "electron_phonon_coupling_lambda": 0.31, "transport_electron_phonon_coupling": 0.34}, "minority": {"plasma_energy_eV": 1.4, "states_at_fermi_level_per_eV_per_atom": 0.12, "electron_phonon_coupling_lambda": 0.18, "transport_electron_phonon_coupling": 0.18}}}, "structure": {"cell": {"a": 6.685, "c": 12.232}, "sites": [["Nb", "2b", 0, 0, 0.25], ["Nb", "6h", 0.4947, 0.9894, 0.25], ["V", "2a", 0, 0, 0], ["S", "4f", "1/3", "2/3", 0.1208], ["S", "12k", 0.1661, 0.3322, 0.6224]], "relaxed_in": "r²SCAN", "starting_structure": "a calculated one from the Materials Project"}, "ground_state": {"method": "r²SCAN", "program": "dft", "energy_above_hull_meV_per_atom": 0, "magnetic_order": "ferromagnetic", "kind_of_order_is_decided_in_this_method": false}, "notes_on_the_results": {"notes": ["The values aren't for the structure given, but for the one to which it relaxes again in PBEsol, where its volume is 5.0% smaller. The moments within its atoms' spheres are 22% below the ground state's, and its net moment is 1.60 μB per formula unit, against the ground state's 1.85.", "The current is shared between the spins by Ziman's formula, as if only phonons scattered, and no collision flipped a spin. Its polarisation is then −43% in the mean over directions, and runs from −49% to −17% with the direction.", "Any mean free path isn't scaled to the converged plasma energies, and its convergence wasn't checked. With an eighth of the points on the mesh for the Fermi surface, the resistivity differs by up to 5%. For any spin that carries much of the current, the full mesh's density of states is within 3% of the converged one. The phonons' own mesh wasn't refined. At q = (0, 0, 0.5) and q = (0.5, 0, 0.5) in the reciprocal axes of the cell that is given, where a distortion would double the primitive cell, the phonons are merely interpolated, so an instability there could be missed.", "The remaining notes are on the crystal's structure and ground state.", "The magnetic order is undecided, since the lowest states are too close to rank with confidence."]}, "run_times": {"this_property": ["PBEsol single point (26 atoms, 24 k-points, spin-polarised): 27 s on 4 vCPUs (Intel Xeon).", "PBEsol single point (26 atoms, 320 k-points, spin-polarised): 17 s on 16 vCPUs (AMD EPYC).", "PBEsol relaxation (26 atoms, 108 k-points, spin-polarised, 8 steps): 22 s on 16 vCPUs (AMD EPYC).", "PBEsol DFPT electron–phonon coupling with its ground state and Boltzmann resistivity (26 atoms, 108 k-points, 4-point q-mesh, 2,048-point fine k- and q-mesh, spin-polarised): 61 min on 60 vCPUs (Intel Xeon).", "Together these used 61 vCPU-hours."]}}